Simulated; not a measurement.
{"fragment": "CHCHC", "formula": "C3H2", "covered_by": "CH3C*, 4 in the cell, or 4.0 a nm²", "face": "Rh(111)", "about": "Part of a network of reactions for the thermal atomic layer deposition of Rh on itself. The slab was cut from the crystal at rev-vdW-DF2's lattice (a = 3.811 Å), and is 6.6 Å thick, with its lowest 50% of atoms held. In rev-vdW-DF2's tests of this slab with Cl, CO and an adatom, a finer k-mesh than the energies' moved an energy of adsorption by up to 0.01 eV (0.6%), a wider cell (where the site was the same) by 0.04 eV (2.1%), and more held layers by 0.06 eV (3.0%), where the percentages are of those energies' mean size. The clean slab has no moment in rev-vdW-DF2, but r²SCAN+rVV10 has a magnetic state that is 3 meV an atom lower, which isn't used.", "method": "Plane-wave PAW DFT in our DFT code. rev-vdW-DF2 made the structures and vibrations, from starts that learned potentials proposed, and r²SCAN+rVV10, optB88-vdW and RPBE are single points on those structures. optB88-vdW is close kin to rev-vdW-DF2, so their agreement shows little. RPBE has no dispersion, so it binds large fragments too weakly, to the slab and to each other. A star marks what is adsorbed. Energies are electronic, with no zero-point energy unless they say so. PET-MAD ran with D3 dispersion. The slab is Rh64, with its lowest 32 atoms held, in a cell of 1.01 nm² by 22.5 Å, with a dipole correction. Its k-mesh is 2×2 shifted for structures and 3×3 shifted for energies, which are extrapolated from a Gaussian smearing of 0.2 eV. Each energy had a search for lower electronic states. rev-vdW-DF2's also tested for a magnet, and the other methods have spin only where it found one. In a bond or a structure the slab's atoms are marked (s) and the layer's (l), and z is from the slab's highest atom under the layer alone. Atoms count as bonded within 1.22 times the sum of their covalent radii plus 0.1 Å, and hollows of different stacking aren't told apart. Wavenumbers are with the slab held still, so by the reduced mass the stretch of a bond to one of its atoms is too low, by up to about half where that atom is much the lighter. The layer is held still too, so the stretch of a heavy atom's bond to one of its light atoms can be several times too low. The layer's copies are spectators, and whatever the equation names is added to them. Every structure has that same count, which stay whole on the slab but are arranged anew, and its energy is taken against the layer alone, as its own search arranged it, which needn't be the lowest way. What is added can squeeze the spectators into the rest of a small cell, which can cost more than on a wide face at this coverage. Only a metal atom that is added, bare or in a complex, may bond to spectators, and not if one of its ligands is their like. Any other bond to one counts as another species, and so as another step. Whether such a layer would form, or last at a process's temperature, isn't tested here.", "the_layer_alone_in_rev-vdW-DF2": {"copies_by_their_bonds": {"C to 3 Rh": 4}}, "known_errors": ["Against 9 binding energies of H, O and small molecules on Ru, Rh and Ir, derived from measurements, the mean absolute error was 0.33 eV (29% of the mean size) in rev-vdW-DF2, 0.49 (43%) in r²SCAN+rVV10, 0.33 (29%) in optB88-vdW and 0.29 (25%) in RPBE. In rev-vdW-DF2, all of them were too strong. RPBE's error is mostly that of NH₃ and two alkanes, which it binds too weakly or not at all. In rev-vdW-DF2, 7 differences between them of over 0.2 eV (0.61 on average) were 25% off, and 100% had the right sign. So rev-vdW-DF2 missed our pass mark (0.2 eV and 25%, with differences under 50% off and 85% right in sign). Trends between faces are barely tested. No measured case had a halogen, a precursor or a large ligand, or was on Mo or a compound.", "That check is of clean faces. Among spectators only two values were checked, water's binding among O on Ru and CO's barrier to burning among O on Rh (with 0.44 of a layer, against the measured 0.5), and the mean absolute error was 0.18 eV (20% of the mean size) in rev-vdW-DF2, 0.33 (37%) in r²SCAN+rVV10, 0.18 (21%) in optB88-vdW and 0.27 (30%) in RPBE. These are too few for a pass.", "A lower arrangement may exist. A fragment that is no step's reactant has seldom had such a start.", "Of 161 random states and tops on covered faces, a search twice as long from another seed found one lower by over 0.1 eV for 29 (18%), by 1.12 eV at most, and only a higher one for 25. It found one for 1 of the 2 that had none.", "In 14 random cases with no spin in the narrower cells, VASP's r²SCAN+rVV10 gave the saddles' heights over their two ends within 0.008 eV of this program's on average (1.0% of their mean size), and 0.04 eV at worst."], "search": "The learned potential PET-MAD relaxed 56 starts, and then 32 changes to the lowest. Some were set aside, as it broke up (6 starts). Another learned potential relaxed the lowest again. DFT relaxed 5 of the proposed structures.", "reaction": "3 CH4(g) → CHCHC* + 5 H2(g)", "its_energy_eV": {"covered": {"rev-vdW-DF2": 3.32, "r²SCAN+rVV10": 3.58, "optB88-vdW": 3.42, "RPBE": 4.62, "range": "1.30 eV, 35% of their mean size (0.26 eV without RPBE)", "signs": "agree"}, "clean": {"rev-vdW-DF2": 3.11, "r²SCAN+rVV10": 3.33, "optB88-vdW": 3.22, "RPBE": 4.23}}, "rise_from_the_clean_face_eV": {"rev-vdW-DF2": 0.22, "r²SCAN+rVV10": 0.26, "optB88-vdW": 0.2, "signs": "agree"}, "in_rev-vdW-DF2": {"bonded": "C to 3 Rh; C to 1 Rh; C to 2 Rh", "bonded_on_the_clean_face": "C to 3 Rh; C to 1 Rh; C to 2 Rh", "bonds_to_the_slab_Å": {"C1–Rh(s)": [1.94, 1.98, 2.06], "C2–Rh(s)": [2.22], "C4–Rh(s)": [2.01, 2.24]}, "own_bonds_Å": {"C1–C2": 1.43, "C2–H3": 1.1, "C2–C4": 1.43, "C4–H5": 1.1}, "bader_charge_e": -0.54, "bader_charges_e": {"C1": -0.34, "C2": -0.06, "H3": 0.04, "C4": -0.22, "H5": 0.04}, "work_function_eV": {"the_layer_alone": 4.1, "with_it": 3.9}, "wavenumbers_cm-1": "201 254 330 421 470 509 646 736 865 1025 1121 1185 1297 2943 2996", "to_the_nearest_spectators_Å": ["H3–H(l) 2.13", "C1–C(l) 3.24", "C4–H(l) 3.28"], "structure_Å": "C1 0.00 0.00 1.18; C2 0.35 1.06 2.08; H3 -0.24 1.26 2.99; C4 1.38 1.94 1.64; H5 1.57 2.81 2.28; Rh(s) -1.49 -0.73 0.10; Rh(s) 1.26 -0.78 -0.07; Rh(s) -0.14 1.69 0.01; Rh(s) 2.55 1.65 0.03; H(l) -1.72 2.79 3.12; C(l) -2.84 -1.54 1.34; H(l) 4.09 0.70 3.00"}, "run_times": ["a search for a fragment's layers with the learned potential PET-MAD (124 atoms): 2,012 s on 16 vCPUs (AMD EPYC).", "anneals by molecular dynamics, and relaxations with a learned potential, and not DFT (84 atoms): 97 s on one shared H100.", "relaxations with a learned potential, and not DFT, 2 runs (84 to 89 atoms): 1 to 2 s each on one shared H100.", "rev-vdW-DF2 relaxation of a slab in our DFT code, 9 runs (84 to 89 atoms): 39 to 352 s each on 16 vCPUs (AMD EPYC, Intel Xeon).", "rev-vdW-DF2 single point on a slab in our DFT code, with a search for lower electronic states, 3 runs (84 to 89 atoms): 71 to 1,009 s each on 16 vCPUs (AMD EPYC, Intel Xeon).", "a search for a fragment's poses with the learned potential PET-MAD (69 atoms): 176 s on 16 vCPUs (AMD EPYC).", "a search for a fragment's poses among spectators with the learned potential PET-MAD (89 atoms): 216 s on 16 vCPUs (AMD EPYC).", "r²SCAN+rVV10 single point on a slab in our DFT code, with a search for lower electronic states, 2 runs (84 to 89 atoms): 99 to 344 s each on 16 vCPUs (AMD EPYC, Intel Xeon).", "optB88-vdW single point on a slab in our DFT code, with a search for lower electronic states, 2 runs (84 to 89 atoms): 45 to 51 s each on 16 vCPUs (AMD EPYC).", "RPBE single point on a slab in our DFT code, with a search for lower electronic states, 2 runs (84 to 89 atoms): 30 to 150 s each on 16 vCPUs (AMD EPYC, Intel Xeon).", "rev-vdW-DF2 force constants of an adsorbate by finite differences in our DFT code (89 atoms): 449 s on 16 vCPUs (AMD EPYC)."]}